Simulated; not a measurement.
{"formula": "Ba3Sb2O8", "space_group": "R-3m", "property": "a calculation that gave no result", "of": {"calculation": "band gap's change with temperature"}, "method": {"name": "the non-adiabatic theory of Allen, Heine and Cardona, with r²SCAN's electrons and harmonic phonons from displaced atoms in a supercell", "program": "VASP 6.6.1, and our DFT code for the ground state and the response to a field"}, "notes": ["The remaining notes are on the crystal's structure and ground state.", "The gap in r²SCAN is typically 20 to 30% too narrow, by our tests."], "structure": {"cell": {"a": 6.07, "c": 21.451}, "sites": [["Ba", "3a", 0, 0, 0], ["Ba", "6c", 0, 0, 0.2004], ["Sb", "6c", 0, 0, 0.4059], ["O", "6c", 0, 0, 0.3186], ["O", "18h", 0.1646, 0.8354, 0.1017]], "relaxed_in": "r²SCAN", "starting_structure": "a calculated one, made by putting other elements into a structure from the Materials Project or the Crystallography Open Database and relaxing it with the learned potential PET-OMat"}, "ground_state": {"method": "r²SCAN", "program": "our DFT code", "energy_above_hull_meV_per_atom": 60, "magnetic_order": "none"}, "notes_on_the_results": {"notes": ["In r²SCAN it has an imaginary phonon, of 7i meV, away from Γ, so there are no harmonic vibrations to average over. So soft a mode depends on the functional and the meshes, and needn't mean that the crystal distorts. That phonon's wave vector is (0, 0, 1.5), in the reciprocal axes of the cell that is given."]}, "run_times": {"this_calculation": ["Our DFT code, r²SCAN single point (13 atoms, 50 k-points): 8 s on 4 vCPUs (Intel Xeon).", "Our DFT code, r²SCAN DFPT permittivity and Born charges with their ground state (13 atoms, 50 k-points, further k-points of its own for the field's response): 29 s on 4 vCPUs (Intel Xeon 6975P-C).", "The learned potential PET-OMAD, relaxation, and quasi-harmonic phonons in supercells (13-atom unit cell): 89 s on 4 vCPUs (AMD EPYC).", "The learned potential PET-MAD, relaxation, and quasi-harmonic phonons in supercells (13-atom unit cell): 2.7 min on 4 vCPUs (AMD EPYC)."]}}